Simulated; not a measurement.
{"material": "amorphous Ge₂₀As₁₉Se₃₇S₂₄", "nominal_atomic_percent": {"As": 19.0, "Ge": 20.0, "S": 24.0, "Se": 37.0}, "how_its_cells_were_made": "A learned potential (a NEP) cooled 6 melts of about 100 atoms (starting temperature 1200 K) at 0.7 K/ps, under 0.3 GPa, and another, PET-MAD, annealed them. VASP, in r²SCAN+rVV10 without spin, then relaxed each glass's atoms and volume at 0 K. The melts were cooled under a load, which was chosen to bring six trial glasses near their measured densities. So fast a quench leaves more disorder than a real glass has, and the composition may really crystallise or unmix.", "cell": "Number 6 of 6. One cell's values scatter about the glass's.", "atoms_in_the_cell": {"As": 20, "Ge": 21, "S": 25, "Se": 38}, "structure": {"method": "A learned potential's quench, last relaxed in r²SCAN+rVV10 by our DFT code.", "cubic_cell_side_angstrom": 14.32, "positions_angstrom": {"As": [[2.91, 12.55, 7.8], [7.89, 2.63, 12.7], [8.89, 0.79, 1.44], [0.52, 4.06, 1.25], [2.47, 13.77, 13.01], [0.31, 4.84, 11.94], [6.38, 1.5, 1.15], [2.29, 4.17, 4.0], [4.41, 5.61, 10.87], [7.01, 10.35, 11.05], [4.35, 9.24, 7.39], [9.45, 13.66, 9.57], [7.62, 8.88, 9.05], [4.92, 13.8, 13.31], [1.37, 7.91, 11.47], [1.07, 10.71, 2.53], [13.72, 8.53, 10.01], [8.97, 12.69, 3.83], [13.0, 14.21, 9.68], [14.06, 9.67, 0.72]], "Ge": [[2.79, 8.93, 2.83], [2.68, 7.31, 4.77], [8.29, 9.4, 5.49], [14.04, 2.79, 7.78], [4.19, 6.76, 0.12], [6.89, 7.95, 0.27], [9.63, 5.82, 1.01], [11.54, 3.92, 6.55], [14.1, 11.31, 11.54], [2.14, 0.75, 6.2], [11.61, 3.83, 12.91], [6.34, 10.17, 3.05], [6.19, 3.31, 9.57], [4.26, 11.65, 10.86], [9.57, 6.14, 4.55], [0.31, 2.0, 14.22], [0.22, 0.72, 3.11], [7.75, 3.47, 3.47], [10.49, 10.44, 10.45], [12.18, 11.67, 3.05], [8.44, 2.13, 6.87]], "S": [[6.4, 8.5, 4.51], [5.8, 6.62, 1.67], [10.96, 12.0, 8.92], [4.28, 10.55, 2.35], [0.14, 6.85, 13.02], [12.46, 1.87, 6.47], [2.72, 13.27, 10.74], [1.69, 2.88, 6.73], [12.53, 4.77, 11.11], [8.92, 12.85, 1.56], [9.64, 3.87, 11.88], [2.35, 7.6, 1.03], [5.78, 2.5, 3.12], [5.25, 8.18, 13.04], [6.84, 12.04, 4.22], [2.71, 3.92, 1.72], [7.54, 5.23, 4.75], [9.74, 7.31, 2.65], [0.49, 0.07, 1.01], [6.25, 12.23, 10.01], [12.47, 1.84, 13.47], [8.53, 3.89, 1.39], [3.99, 3.59, 9.91], [11.28, 4.74, 4.48], [3.99, 0.15, 7.27]], "Se": [[7.64, 10.63, 7.45], [6.88, 5.29, 10.63], [8.97, 0.58, 13.36], [9.89, 8.36, 9.6], [6.2, 2.83, 7.24], [12.35, 9.57, 11.82], [3.89, 11.18, 6.09], [13.3, 13.44, 12.01], [9.08, 1.83, 4.58], [11.0, 1.11, 10.11], [4.73, 11.38, 13.19], [1.41, 5.75, 10.02], [13.79, 3.0, 3.15], [7.21, 1.46, 10.66], [9.01, 11.17, 12.1], [5.13, 13.8, 1.38], [0.75, 13.29, 6.93], [2.48, 0.5, 3.88], [2.12, 1.81, 12.68], [13.26, 5.04, 7.73], [3.76, 9.53, 9.82], [0.15, 10.71, 9.27], [9.61, 3.93, 7.9], [9.68, 7.6, 6.35], [0.75, 6.06, 4.2], [1.27, 10.28, 13.09], [12.52, 11.5, 0.62], [0.19, 1.78, 9.87], [11.85, 5.29, 0.48], [2.28, 8.02, 7.01], [13.64, 9.91, 3.91], [8.9, 14.14, 7.24], [10.06, 10.57, 4.14], [3.81, 4.82, 13.13], [7.72, 9.98, 1.13], [12.77, 13.82, 4.07], [4.23, 5.55, 4.61], [8.68, 6.9, 13.46]]}}, "density": {"method": "The volume that VASP's r²SCAN+rVV10 gave after the learned potential's quench.", "known_error": "It was about 4% under the measured density in 32 chalcogenide glasses and films.", "g_per_cm3": 3.86}, "thermal_conductivity": {"method": "Calculated by the harmonic theory of Allen and Feldman, in r²SCAN+rVV10 without spin, by our plane-wave PAW DFT code. That relaxed the cell's atoms again at its volume, to 0.003 eV/Å, and found its force constants by perturbation theory, at 300 eV and Γ. They were interpolated to 4×4×4 wavevectors, with the long-ranged forces of the Born charges. A mode's diffusivity sums its couplings to the others by the heat flux, and we gave that sum's delta function a Gaussian's standard deviation of 0.46 meV, which is four spacings of the lower half of the modes. The modes have Bose–Einstein statistics, and the structure is frozen at every temperature. Anharmonicity, the long free paths of sound waves, any electrons' heat and a film's interfaces are left out.", "known_error": "It usually reads low, and it failed its check on changes. For about 35 chalcogenide glasses and films at room temperature, it gave a median of about 0.75 of the measured value, and 0.6 to 1.15 for eight in ten. Most bulk selenides read about 0.7, as did Ge₂Sb₂Te₅, the best-measured film, while one laboratory's films and two Te-rich glasses mostly read high. It followed the changes among bulk Ge–Ga–Se glasses, but among like tellurides it did worse than assuming none. Other temperatures are unchecked, and many such glasses soften or crystallise below 600 K.", "at_300_k_w_per_m_k": 0.167, "along_x_y_and_z_at_300_k_w_per_m_k": [0.172, 0.167, 0.164], "by_temperature_w_per_m_k": {"100 K": 0.148, "150 K": 0.158, "200 K": 0.163, "250 K": 0.166, "300 K": 0.167, "400 K": 0.169, "500 K": 0.17, "600 K": 0.17}}, "dielectric_response": {"method": "Perturbation theory in r²SCAN+rVV10 by our DFT code, on one shifted k-point, with the ions' part from the harmonic modes at Γ. One soft mode can dominate that part in a cell.", "known_error": "These weren't checked against measurements, and defect levels in a quenched cell's gap can inflate them. In 99 chalcogenide cells the electronic constant was a median 6% above that of a method in VASP, and the static one 9%.", "electronic_dielectric_constant": 7.12, "static_dielectric_constant": 21.6, "mean_born_charges_e": {"As": 1.56, "Ge": 2.61, "S": -1.57, "Se": -1.23}}, "run_times": ["r²SCAN+rVV10 relaxation, perturbation theory with a field and Allen–Feldman sums in our DFT code (104 atoms): 894 s on 16 vCPUs (AMD EPYC)."]}